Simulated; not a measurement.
{"guest": "Al", "face": "tetragonal WSi₂(112)", "about": "Al in place of Si, from the face inwards. That bears on whether it gathers at the face of a growing film of WSi2, or is buried in it. The face was cut from the crystal with a = 3.23, c = 7.86 Å, with Si outermost. Its outer atoms shift off their symmetric places, in patterns that lie within 0.02 eV a cell of one another.", "method": "Plane-wave PAW DFT in VASP 6.6.1, with its usual datasets at 450 eV. rev-vdW-DF2 made the structures, from the proposals of the learned potential PET-MAD. RPBE, BEEF-vdW and r²SCAN+rVV10 are single points on those, with all lengths scaled to each one's own lattice. The face is an ideal one, in a small cell with no other defect, and energies are electronic unless they say otherwise. The slab is W20Si48, 10.4 Å thick with its lowest 20 atoms held, in a cell of 0.83 nm² by 24 Å. Its k-mesh is 3×2 shifted for structures and 4×4 shifted for energies, which are extrapolated from a Gaussian smearing of 0.2 eV, and have a dipole correction. The slab's runs have no spin, and each state was tested for a magnet from one start in rev-vdW-DF2. Against rev-vdW-DF2's, lengths are +0.5% in RPBE, +0.0% in BEEF-vdW, -0.6% in r²SCAN+rVV10. The guest is counted from solid Al, and the atom that it replaces from solid Si, which needn't be in equilibrium with this compound.", "search": "One Si atom was replaced in each of 4 of its planes. At each site, PET-MAD relaxed 32 starts up to 1.5 Å off the site, and DFT the lowest one or two that stayed within 2.4 Å of it and left the other atoms on theirs. Any structure in which whole planes of the film had slid was set aside, even if lower, since these values are for the unfaulted film. The guest may be lower between the atoms, on top of the face, or where a neighbour has filled the site, none of which is sought here, and nor is any barrier.", "known_errors": ["Our check against measurements, mostly quoted ones, had only lone atoms in pure metals, with no halogen and only two on a lattice site. It added the interstitials' zero-point energies. For the deepest H's energy against the enthalpy of solution in the bulk, in 14 cases (H), rev-vdW-DF2 was off by a mean 0.11 eV (24% of their mean size), and by 21% in the changes between them, which met our mark. The first figure is 42% in RPBE, 52% in BEEF-vdW and 23% in r²SCAN+rVV10. For the face's state against the deepest, beside the enthalpy of segregation, in 15 cases (C, S, Si and H), rev-vdW-DF2 was off by a mean 0.29 eV (23% of their mean size), and by 56% in the changes between them, which missed our mark. The first figure is 25% in RPBE, 25% in BEEF-vdW and 30% in r²SCAN+rVV10. Those on a lattice site were off by 0.70 eV (50%) and 0.75 eV (79%), against measurements that we had marked beforehand as weak.", "In random samples, the differences between a case's states and tops moved by a mean 0.01 eV (1% of their mean size) and at most 0.10 eV, in 174 cases, with two more k-points each way in rev-vdW-DF2. Lone atoms' formation energies then moved by a mean 0.01 eV (1% of their mean size) and at most 0.14 eV, in 171 cases. The Bader charges' grid wasn't tested.", "Our DFT code, a second code with its own datasets, differed on the energies between states and tops by a mean 0.02 eV (1% of their mean size) and at most 0.14 eV, in 122 cases, and in r²SCAN+rVV10 by a mean 0.02 eV (1% of their mean size) and at most 0.15 eV, in 122 cases. It didn't repeat the formation energies.", "On lattice sites, a larger slab moved those differences in rev-vdW-DF2 by a mean 0.11 eV (13% of their mean size) and at most 0.53 eV, in 18 cases, and the formation energies by a mean 0.09 eV (5% of their mean size) and at most 0.59 eV, in 20 cases.", "Between the atoms, a larger slab moved those differences in rev-vdW-DF2 by a mean 0.08 eV (4% of their mean size) and at most 0.37 eV, in 9 cases, and the formation energies by a mean 0.05 eV (4% of their mean size) and at most 0.20 eV, in 9 cases.", "With three times the starts, on the same potential, 1 of 119 states and 1 of 15 tops were new or over 0.05 eV lower."], "sites": [{"site_under_the_outermost_atoms_Å": 0.0, "the_guest_lies": "in the site", "formation_energy_eV": {"rev-vdW-DF2": -0.36, "RPBE": -0.28, "BEEF-vdW": -0.31, "r²SCAN+rVV10": -0.36, "range": "0.08 eV, 24% of their mean size", "signs": "agree"}, "energy_over_that_at_4.4_Å_eV": {"rev-vdW-DF2": -0.53, "RPBE": -0.47, "BEEF-vdW": -0.49, "r²SCAN+rVV10": -0.47, "range": "0.06 eV, 12% of their mean size", "signs": "agree"}, "in_rev-vdW-DF2": {"move_off_the_site_Å": 0.08, "height_over_the_clean_face's_outermost_atoms_Å": 0.06, "nearest_neighbours_Å": {"Si": [2.58, 2.66, 2.69, 2.95, 2.99], "W": [2.59, 2.72]}, "bader_charge_e": 1.21, "largest_move_of_a_film_atom_Å": 0.09, "it_and_its_neighbours_Å": "Al 0.00 0.00 0.06; Si 0.02 0.10 -2.51; W 0.03 -2.24 -1.22; Si -2.25 1.29 -0.50; Si 2.29 1.29 -0.50; W 0.03 2.39 -1.23; Si -2.24 -1.00 -1.57; Si 2.29 -1.00 -1.58"}}, {"site_under_the_outermost_atoms_Å": 0.5, "the_guest_lies": "in the site", "formation_energy_eV": {"rev-vdW-DF2": -0.04, "RPBE": 0.01, "BEEF-vdW": -0.02, "r²SCAN+rVV10": -0.06, "range": "0.07 eV, of values near zero", "signs": "too near zero to tell"}, "energy_over_that_at_4.4_Å_eV": {"rev-vdW-DF2": -0.22, "RPBE": -0.18, "BEEF-vdW": -0.2, "r²SCAN+rVV10": -0.17, "range": "0.05 eV, 26% of their mean size", "signs": "agree"}, "in_rev-vdW-DF2": {"move_off_the_site_Å": 0.18, "height_over_the_clean_face's_outermost_atoms_Å": -0.34, "nearest_neighbours_Å": {"Si": [2.58, 2.63, 2.63, 2.66], "W": [2.72, 2.72, 2.79]}, "bader_charge_e": 1.36, "largest_move_of_a_film_atom_Å": 0.15, "it_and_its_neighbours_Å": "Al 0.00 0.00 -0.34; Si -0.01 2.24 -1.60; Si 2.30 -1.24 -0.04; Si -2.31 -1.24 -0.04; Si 0.00 -2.31 -1.66; W -2.32 1.09 -1.23; W 2.33 1.09 -1.23; W 0.00 -0.03 -3.13"}}, {"site_under_the_outermost_atoms_Å": 2.5, "the_guest_lies": "in the site", "formation_energy_eV": {"rev-vdW-DF2": 0.19, "RPBE": 0.2, "BEEF-vdW": 0.19, "r²SCAN+rVV10": 0.11, "range": "0.09 eV, 52% of their mean size", "signs": "agree"}, "energy_over_that_at_4.4_Å_eV": {"rev-vdW-DF2": 0.01, "RPBE": 0.01, "BEEF-vdW": 0.01, "r²SCAN+rVV10": 0.0, "range": "0.01 eV, of values near zero", "signs": "too near zero to tell"}, "in_rev-vdW-DF2": {"move_off_the_site_Å": 0.04, "height_over_the_clean_face's_outermost_atoms_Å": -2.51, "nearest_neighbours_Å": {"Si": [2.51, 2.56, 2.6, 2.64, 2.7], "W": [2.63, 2.67, 2.67, 2.68, 2.71]}, "bader_charge_e": 1.85, "largest_move_of_a_film_atom_Å": 0.35, "it_and_its_neighbours_Å": "Al 0.00 0.00 -2.51; Si -0.35 -0.07 -0.03; Si -0.02 -2.24 -3.76; Si -0.02 2.29 -3.75; W -0.02 0.05 -5.14; Si 2.24 -1.08 -1.62; W -0.02 -2.30 -1.17; W -0.02 2.31 -1.18; W 2.30 1.21 -3.15; Si -2.31 -1.07 -1.63; W -2.34 1.21 -3.15"}}, {"site_under_the_outermost_atoms_Å": 4.4, "the_guest_lies": "in the site", "formation_energy_eV": {"rev-vdW-DF2": 0.17, "RPBE": 0.19, "BEEF-vdW": 0.18, "r²SCAN+rVV10": 0.11, "range": "0.08 eV, 49% of their mean size", "signs": "agree"}, "in_rev-vdW-DF2": {"move_off_the_site_Å": 0.03, "height_over_the_clean_face's_outermost_atoms_Å": -4.38, "nearest_neighbours_Å": {"Si": [2.62, 2.62, 2.62, 2.65, 2.75, 3.13, 3.13], "W": [2.64, 2.65, 2.69, 2.69, 2.72]}, "bader_charge_e": 1.78, "largest_move_of_a_film_atom_Å": 0.26, "it_and_its_neighbours_Å": "Al 0.00 0.00 -4.38; Si 2.27 -1.14 -3.77; Si 0.00 2.24 -5.74; Si -2.28 -1.14 -3.77; W 0.00 -2.31 -3.11; Si 0.00 -2.27 -5.75; W 0.00 2.32 -3.10; W 2.31 1.16 -5.12; W -2.32 1.16 -5.12; W 0.00 0.01 -7.10; Si -0.02 0.03 -1.63; Si -2.26 1.12 -2.54; Si 2.27 1.12 -2.54"}}], "run_times": ["rev-vdW-DF2 single points on a crystal at several volumes in VASP, 3 runs (1 to 3 atoms): 327 to 395 s each on 16 vCPUs (AMD EPYC, Intel Xeon).", "RPBE single points on a crystal at several volumes in VASP, 3 runs (1 to 3 atoms): 19 to 76 s each on 16 vCPUs (AMD EPYC, Intel Xeon).", "BEEF-vdW single points on a crystal at several volumes in VASP, 3 runs (1 to 3 atoms): 347 to 552 s each on 16 vCPUs (AMD EPYC).", "r²SCAN+rVV10 single points on a crystal at several volumes in VASP, 3 runs (1 to 3 atoms): 100 to 367 s each on 16 vCPUs (AMD EPYC).", "a search with the learned potential PET-MAD, 5 runs (68 atoms): 49 to 108 s each on 16 vCPUs (AMD EPYC, Intel Xeon).", "rev-vdW-DF2 relaxation of a slab in VASP, with the learned potential PET-MAD choosing the steps, 6 runs (68 atoms): 510 to 1,508 s each on 16 vCPUs (AMD EPYC, Intel Xeon).", "rev-vdW-DF2 single point on a slab in VASP, with Bader's charges by critic2, 5 runs (68 atoms): 477 to 791 s each on 16 vCPUs (AMD EPYC).", "RPBE, BEEF-vdW and r²SCAN+rVV10 single points on a slab in VASP, 5 runs (68 atoms): 2,221 to 4,341 s each on 16 vCPUs (AMD EPYC, Intel Xeon).", "rev-vdW-DF2 test for spin in VASP, 5 runs (68 atoms): 916 to 1,540 s each on 16 vCPUs (AMD EPYC, Intel Xeon)."]}